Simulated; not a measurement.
{"formula": "CuAlTe2", "space_group": "I-42d", "property": "relaxed structure and ground state", "method": {"name": "SCAN", "program": "VASP 6.6.1", "in_general": "The crystal is relaxed with density functional theory in VASP, a plane-wave PAW code, using SCAN, a meta-GGA functional, with spin. DFT starts from a learned potential's guess (PET-MAD or PET-OMat) where that lies near the starting structure, and from the starting structure too where the guess goes far. A few collinear magnetic orders are tried wherever a moment survives, and the relaxation keeps the starting symmetry unless such an order lowers it. All this is at 0 K, for perfectly ordered crystals, without zero-point energy, spin–orbit coupling, a Hubbard U or long-range dispersion forces. VASP gives the energies, forces and stresses, and our own optimiser moves the atoms and the cell, with the stress corrected for the finite cutoff.", "caveats": ["Spin–orbit coupling, which is left out, may narrow this gap. In our tests on 257 tellurides, pooled over methods from PBE and r²SCAN to hybrids and G₀W₀, it took 0.2 eV off the gap in the median, and up to 0.6."]}, "structure": {"cell": {"a": 6.016, "c": 11.961}, "sites": [["Cu", "4a", 0, 0, 0], ["Al", "4b", 0, 0, 0.5], ["Te", "8d", 0.2389, 0.25, 0.125]], "relaxed_in": "SCAN", "starting_structure": "a calculated one from the Materials Project", "before_relaxation": {"space_group": "I-42d", "cell": {"a": 6.035, "c": 12.012}, "sites": [["Cu", "4a", 0, 0, 0], ["Al", "4b", 0, 0, 0.5], ["Te", "8d", 0.2416, 0.25, 0.125]]}}, "values": {"volume_Å3_per_atom": 27.05, "density_g_per_cm3": 5.31, "formation_energy_eV_per_atom": -0.377, "band_gap_eV": 1.49, "least_direct_gap_eV": 1.49, "magnetic_order": "none"}, "measured": ["Measured at an unlisted temperature: a = 5.976 Å and c = 11.804 Å (Hahn et al., Zeitschrift für anorganische und allgemeine Chemie 271, 153, 1953; COD 1542203). The relaxed volume is 2.7% larger. Only the cell is compared, since that entry's coordinates are uncertain."], "notes_on_the_results": {"notes": ["Relaxed CuAlTe₂: space group I-42d, 8 atoms in the primitive cell, 27.05 Å³ per atom, 5.31 g/cm³", "Neighbours: Cu has 4 Te at 2.56 Å [CuTe₄ tetrahedron]. Al has 4 Te at 2.64 Å [AlTe₄ tetrahedron]. Te has 2 Cu at 2.56 Å and 2 Al at 2.64 Å.", "Formation energy: −0.377 eV per atom, from fcc Cu (space group Fm-3m), fcc Al (space group Fm-3m) and trigonal Te (space group P3_121).", "Magnetism: no moments survive from a start with parallel spins.", "Band gap (SCAN): 1.49 eV, direct, at Γ. Spin–orbit coupling, which is left out, may narrow this gap. In our tests on 257 tellurides, pooled over methods from PBE and r²SCAN to hybrids and G₀W₀, it took 0.2 eV off the gap in the median, and up to 0.6."]}, "run_times": {"this_calculation": ["VASP, SCAN single point, 2 runs (8 atoms): 3.1 min (3×3×3 k-mesh, spin-polarised, light settings) and 4.8 min (5×5×5 k-mesh) on 4 vCPUs (AMD EPYC).", "The learned potential PET-OMat, finite-difference Hessian to precondition DFT's relaxation (8 atoms): 13 s on 4 vCPUs (AMD EPYC).", "VASP, SCAN relaxation (8 atoms, 3×3×3 k-mesh, 3 steps): 4.3 min on 16 vCPUs (Intel Xeon).", "VASP, SCAN single point with band energies (8 atoms, 75 k-points, bands at 76 k-points): 3.8 min on 16 vCPUs (AMD EPYC).", "Together these used 2.7 vCPU-hours."]}}